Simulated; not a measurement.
{"formula": "Na3Ba2NpSe6", "space_group": "C2/m", "property": "effective masses", "method": {"name": "r²SCAN+rVV10 without spin–orbit coupling or phonons, as the bare bands' conductivity masses, averaged over each edge's carriers at 300 K", "program": "The DFT code and BoltzTraP2 26.3.1"}, "notes": ["A carrier's mass is the harmonic mean over directions.", "The distance to the next band is the least at one k-point, among the states within 0.1 eV of the edge.", "The moments are held in their order, which a real crystal may have lost at 300 K. Another order, even of nearly the same energy, can halve or double a heavy mass.", "In reality an actinide's 5f bands are much changed by spin–orbit coupling and by correlation, which are left out, so the figures for any edge that is made of them are only a rough guide.", "The remaining notes are on the crystal's structure and ground state.", "A partly filled 5f shell has several states in r²SCAN, and a calculation can end in one that is up to 0.1 eV per atom above the lowest, with another gap and another ranking of the magnetic orders.", "The ground state's moments on neptunium are the spins alone, without the orbital moments that spin–orbit coupling brings. The real moments on neptunium, and their order, may be quite different, or they may vanish.", "r²SCAN puts the filled 5f levels of neptunium too high and the empty ones too low, so the real gap may be much wider than r²SCAN's.", "r²SCAN+rVV10 can choose the wrong magnetic order, or give one to a crystal that really has none."], "caution": "Some of these results are doubtful; see the notes after them.", "values": {"electron_mass_mₑ": 2.8, "electron_masses_by_direction_mₑ": {"along b": 1.7, "at 5° from the normal to the ab plane": 2.5, "at 5° from a": 14}, "electron_density_of_states_mass_mₑ": 4.3, "effective_density_of_conduction_states_at_300_K_per_cm3": 2.3e+20, "distance_to_the_next_conduction_band_of_its_spin_eV": 0.0, "hole_mass_mₑ": 6.6, "hole_masses_by_direction_mₑ": {"at 8° from [10−1]": 5.8, "along b": 6.0, "at 3° from [101]": 8.5}, "hole_density_of_states_mass_mₑ": 6.4, "effective_density_of_valence_states_at_300_K_per_cm3": 4e+20, "distance_to_the_next_valence_band_of_its_spin_eV": 0.0}, "structure": {"cell": {"a": 7.811, "b": 13.457, "c": 7.185, "beta": 111.31}, "sites": [["Na", "2a", 0, 0, 0], ["Na", "4g", 0, 0.3362, 0], ["Ba", "4h", 0, 0.1685, 0.5], ["Np", "2d", 0, 0.5, 0.5], ["Se", "4i", 0.2883, 0, 0.732], ["Se", "8j", 0.2303, 0.3543, 0.7495]], "relaxed_in": "r²SCAN+rVV10", "starting_structure": "a calculated one from the Alexandria database"}, "ground_state": {"method": "r²SCAN+rVV10", "program": "dft", "energy_above_hull_meV_per_atom": 70, "magnetic_order": "antiferromagnetic"}, "notes_on_the_results": {"notes": ["The magnetic cell is twice as large as the crystal's primitive cell. That folds the bands, so the next band can be the same one, brought from another wavevector."], "on_the_method": {"known_error": "We have no test on magnets or on bands as narrow as its holes', whose masses depend strongly on the functional, and whose real carriers often hop as small polarons."}}, "run_times": {"this_property": ["r²SCAN+rVV10 single point with band energies, 6 runs (24 atoms, 80 k-points, spin-polarised): from 3.0 min (bands at 1 k-point) to 10 min (bands at 320 k-points) on 16 vCPUs (Intel Xeon), summing to 41 min.", "BoltzTraP2, band interpolation and Boltzmann transport (24 atoms, 20 bands, 464 irreducible k-points): 5 s on 4 vCPUs (Intel Xeon).", "Together these used 11 vCPU-hours."]}}